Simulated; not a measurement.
{"formula": "MgHfZr4", "space_group": "P2_1/m", "property": "relaxed structure and formation energy", "method": {"name": "r²SCAN", "program": "dft", "known_error": "On alloys and other crystals with few anions or none in our tests, it missed measured formation enthalpies by 0.05 eV per atom and volumes by 1.5% on average. Its competing phases and elements may have used any of our builds. Put on one zero, their energies agreed within 0.13 meV per atom in nine of ten, but about one magnetic run in fifty ended in another state."}, "notes": ["A learned potential took the relaxation's first steps, and DFT finished it. No distortion of lower symmetry was looked for, except any that an order of spins or orbitals brings, so the crystal may be unstable against one.", "The values with spin–orbit coupling rest on a further run, with no atom moved and the spins started along c. All the others leave it out.", "The hull is built from a list of measured and predicted phases of these elements, in the same method. Most of those were relaxed by a learned potential and then loosely by DFT, which in a few left the potential's cell as it was.", "In our tests the cohesive energies of 22 transition metals missed by 0.4 eV per atom on average, and a compound carries its elements' errors in proportion.", "The states at the Fermi level are averaged over about 0.1 eV.", "A label such as Zr1 counts that element's sites, in the structure's order.", "The formation energy is relative to hcp Mg, hcp Hf and ω-Zr (lower in r²SCAN than its usual form).", "Our list of phases has no other structure of this formula, so none was compared.", "r²SCAN can give a metal moments that are too large, or that the real one lacks, and can choose the wrong order."], "structure": {"cell": {"a": 5.603, "b": 6.373, "c": 7.769, "beta": 90.23}, "sites": [["Mg", "2a", 0, 0, 0], ["Hf", "2e", 0.171, 0.25, 0.6646], ["Zr", "2e", 0.4985, 0.25, 0.0007], ["Zr", "2e", 0.8398, 0.25, 0.3379], ["Zr", "4f", 0.335, 0.5012, 0.3411]], "relaxed_in": "r²SCAN", "before_relaxation": {"source": "a calculated one from the Alexandria database", "space_group": "P2_1/m", "cell": {"a": 5.618, "b": 6.318, "c": 7.753, "beta": 90.55}, "sites": [["Mg", "2a", 0, 0, 0], ["Hf", "2e", 0.172, 0.25, 0.6653], ["Zr", "2e", 0.4978, 0.25, 0.0013], ["Zr", "2e", 0.8393, 0.25, 0.3363], ["Zr", "4f", 0.3336, 0.5012, 0.3405]]}}, "values": {"formation_energy_eV_per_atom": 0.093, "energy_above_hull_meV_per_atom": 115, "cohesive_energy_eV_per_atom": 5.05, "band_gap_eV": 0.0, "states_at_fermi_level_per_eV_per_atom": 1.12, "unenhanced_sommerfeld_coefficient_mJ_per_K2_per_mol_of_atoms": 2.65, "density_g_per_cm3": 6.8, "volume_Å3_per_atom": 23.12, "magnetic_order": "antiferromagnetic", "kind_of_order_is_decided_in_this_method": true, "net_moment_μB_per_formula_unit": 0.0, "formation_energy_with_spin_orbit_eV_per_atom": 0.091, "band_gap_with_spin_orbit_eV": 0.0, "states_at_fermi_level_with_spin_orbit_per_eV_per_atom": 1.12, "dimensions_of_bonding": 3, "is_polar": false, "nearest_neighbours_Å": {"Zr–Zr": 3.08, "Hf–Zr": 3.12, "Mg–Mg": 3.19}, "neighbours": {"Mg": "2 Mg at 3.19 Å, 8 Zr at 3.20 to 3.24 Å and 2 Hf at 3.20 Å [cuboctahedron]", "Hf": "10 Zr at 3.12 to 3.25 Å and 2 Mg at 3.20 Å [cuboctahedron]", "Zr1": "1 Hf at 3.19 Å, 7 Zr (2 at 3.19, 4 at 3.23 and 1 at 3.24 Å) and 4 Mg (2 at 3.22 and 2 at 3.23 Å) [cuboctahedron]", "Zr2": "7 Zr at 3.12 to 3.25 Å, 3 Hf (1 at 3.14 and 2 at 3.19 Å) and 2 Mg at 3.20 Å [cuboctahedron]", "Zr3": "8 Zr at 3.08 to 3.25 Å, 3 Hf (1 at 3.12, 1 at 3.19 and 1 at 3.25 Å) and 1 Mg at 3.24 Å [cuboctahedron]"}, "lowest_mixture_of_other_formulas": [{"formula": "HfZr2", "space_group": "P6/mmm", "share_of_atoms": 0.5, "formation_energy_eV_per_atom": -0.03, "structure_is_from": "OQMD"}, {"formula": "MgZr", "space_group": "P4/nmm", "share_of_atoms": 0.333, "formation_energy_eV_per_atom": -0.023, "structure_is_from": "OQMD"}, {"formula": "Zr", "share_of_atoms": 0.167}], "energy_above_that_mixture_meV_per_atom": 115}, "run_times": {"relaxation_and_ground_state": ["The learned potential PET-MAD, first guess at the structure, which DFT may not use (12 atoms): 14 s on 4 vCPUs (AMD EPYC).", "r²SCAN single point, 2 runs (12 atoms): 23 s (120 k-points, light settings) and 56 s (36 k-points, spin-polarised) on 4 vCPUs (Intel Xeon).", "r²SCAN single point, 21 runs (spin-polarised): from 8 s (12 atoms, 120 k-points, light settings) to 5.5 min (24 atoms, 180 k-points) on 16 vCPUs, summing to 19 min.", "r²SCAN relaxation, 2 runs (spin-polarised): 43 s (24 atoms, 72 k-points, 5 steps) and 52 s (12 atoms, 144 k-points, 8 steps) on 16 vCPUs (AMD EPYC).", "r²SCAN single point with band energies (24 atoms, 180 k-points, bands at 153 k-points, spin-polarised): 90 s on 16 vCPUs (AMD EPYC).", "r²SCAN single point with density of states (24 atoms, 48 k-points, 384-point k-mesh for the density of states, spin-polarised): 51 s on 16 vCPUs (AMD EPYC).", "r²SCAN+SOC single point with density of states (24 atoms, 48 k-points, 384-point k-mesh for the density of states): 2.5 min on 16 vCPUs (AMD EPYC).", "Together these used 6.8 vCPU-hours."]}}